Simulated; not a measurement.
{"what": "Modifying a surface, as before an etch: added Br, on bare InP(110)", "coverage": "6 Br atoms in the cell, which is 4.1 per nm², or 1 for each (1×1) cell of the unreconstructed face", "series": "The coverage changes, through 2, 4, 6, 8, 12, 16, 18 and 24 in the cell.", "method": "Plane-wave PAW DFT in our DFT code, with a smooth cutoff centred on 570 eV, a Γ-centred 3×3 mesh, a dipole correction, and Gaussian smearing of 0.02 eV, extrapolated to zero. Slabs and gases were relaxed in r²SCAN+rVV10. RPBE, rev-vdW-DF2 and HSE06 are single points on the r²SCAN+rVV10 structures and lattice, and of those only rev-vdW-DF2 has dispersion. The cell keeps the untreated lattice, so a modified layer can be strained. Energies have no zero-point, thermal or spin–orbit terms, and none is a barrier. Each slab's energy had a search for lower electronic states, spin-polarised ones included (a lighter one in HSE06). Each gas is the lowest of a few shapes, in each functional's own lowest spin, which needn't be the measured ground state.", "starting_surface": "In₃₀P₃₀, over 147.0 Å². The slab was cut from the bulk crystal, with 5 atomic layers and a bare, relaxed back. The lowest 2 are held.", "search": "Basin hopping with short anneals, on the learned potentials PET-MAD-XS and PET-MAD-S (1.6), which have no spin, tried 8,216 structures, with the added atoms on the surface, in its bonds and beneath it. From the lowest, 200 more were tried on another learned potential. The lowest structures on like materials, at a neighbouring coverage (after a further search) and with other added elements were also tried here, first on a learned potential. The structure shown was missed by this coverage's own search, and made from the lowest with another element in the added one's place. The surface's own atoms could move, but none was added or lost. A structure didn't count if a molecule had come off, if two like added atoms had bonded, if one lay among the held atoms, or if it stood over 6 Å above the starting top. DFT calculated 22 of them and relaxed 12, with PET-MAD-S choosing the optimiser's steps. The lowest in this cell needn't be the real surface's form, nor one that it can reach.", "known_errors": "This kind's check against measurements passed for structures, and missed for energies and levels. In r²SCAN+rVV10, 25 bond lengths of adatoms on metals, Si and Ge were off by a mean 1.3% (0.03 Å), and the commonest site was right in all 30 layers, though for I on Ni(100) the lowest structure was a rebuilt one, and not the measured overlayer. It overbound H, O, Cl and I on metals by a mean 12% of the bond to the free atom (0.41 eV in 14 cases, against a mark of 8%), and by 28% in the four with a halogen. On those 14, rev-vdW-DF2 erred by 12% and RPBE by 5%. They take the lowest calculated coverage, which can be below the measured one. In r²SCAN+rVV10, eight changes of a work function, ionisation energy or electron affinity were off by a mean 38% (0.51 eV, against a mark of 25%), and 11 of 12 measured signs were right. The largest error was 87% (2.6 eV), for O on diamond, where the search found a rebuilt layer that the real surface needn't have. No binding energy was checked on a semiconductor. Against nine measured enthalpies of reactions among main-group gases, the bare electronic energies were off by a mean 2% (0.16 eV) in r²SCAN+rVV10, 8% in RPBE, 5% in rev-vdW-DF2 and 2% in HSE06. Against four of tungsten's fluorides, which also lack spin–orbit coupling, r²SCAN+rVV10 overbound by a mean 7% (0.9 eV). Removal energies haven't been checked against measurements, and aren't etch rates. They can jump by several eV between coverages, with how well the hole heals. Of about 1,600 whose remaining atoms another calculation also reached, a fifth were over 10% lower with the rest in its lowest known form. RPBE's removal energies can be far below the others'. In one test each on Si, TiN and HfO₂, relaxing the slabs in RPBE at its own volume raised them by 1, 5 and 19% (up to 0.65 eV), which closed under a fifth of that difference. A second search, twice as hard and from another seed, ended over 0.05 eV a cell above or below the first in 3 of 78 plain overlayers, and in 33 of 76 rebuilt layers. Those 33 differed by a median 3% of the mean reaction energy (0.04 eV), and four by over 10%. On the same structures and one k-point, VASP differed from our DFT code by a mean 0.7% in both 173 reaction energies (0.01 eV) and 100 removal energies (0.03 eV). Lower structures can still have been missed. A rebuilt layer's shift of levels depends on the structure that its search ended in, which all the methods share. In 76 such layers a second search moved it by a mean 22% (0.24 eV) in r²SCAN+rVV10, and by up to 2 eV, with a change of sign. It moved 78 plain overlayers' shifts by a mean 4%, and seven of those by 0.05 to 0.5 eV.", "lowest_structure_in_r²SCAN+rVV10": "Back bonds broken in the cell: 10. Added atoms that lie beneath a neighbour: 0. Atoms other than H, N, O, S and halogens that lie over 1.2 Å from the starting places that they best match: 3 In (up to 3.8 Å) and 3 P (up to 6.1 Å). New bonds among the surface's own atoms: 2 In–In, 2 In–P and 5 P–P.", "reaction_energies_eV (negative is downhill)": [{"reaction": "1/2 Br₂(g) → Br(surface)", "mean_from_the_starting_surface": {"r²SCAN+rVV10": -1.85, "RPBE": -1.33, "rev-vdW-DF2": -1.69, "HSE06": -1.57}, "methods_on_its_sign": "they agree", "mean_from_4_to_6_in_the_cell": {"r²SCAN+rVV10": -1.9, "RPBE": -1.33, "rev-vdW-DF2": -1.78, "HSE06": -1.57}}, {"reaction": "Br(g) → Br(surface)", "mean_from_the_starting_surface": {"r²SCAN+rVV10": -3.01, "RPBE": -2.45, "rev-vdW-DF2": -2.93, "HSE06": -2.7}, "methods_on_its_sign": "they agree"}, {"reaction": "HBr(g) → Br(surface) + 1/2 H₂(g)", "mean_from_the_starting_surface": {"r²SCAN+rVV10": -1.32, "RPBE": -0.85, "rev-vdW-DF2": -1.25, "HSE06": -1.02}, "methods_on_its_sign": "they agree"}], "taking_off_an_atom": {"about": "The energy to take one atom of the surface into the gas, alone or with ligands from within 5 Å. PET-MAD-S ranked up to 12 unlike atoms that have enough within that reach, mostly with only their own and the nearest others, and DFT relaxed what the easiest of those left behind. That had no further search, so each value is an upper bound on its reaction's energy in this cell. A lone atom was taken from a modified site. Bonds and moves are net changes, since a like atom can drop into the hole. Only these products were tried.", "from_this_surface": [{"leaves_as": "InBr(g)", "its_unpaired_electrons_in_r²SCAN+rVV10": 0, "energy_eV": {"r²SCAN+rVV10": 3.01, "RPBE": 1.51, "rev-vdW-DF2": 2.32, "HSE06": 2.48}, "methods_on_the_sign": "they agree", "bonds_cut": {"In–P": 3}, "net_bonds_gained_by_the_rest": {"In–Br": 1, "In–In": -1}, "its_ligands": "It had 1 of its 1 ligand already. For this product no atom was tried with its neighbours' ligands, which could cost less.", "atoms_tried": 2, "largest_move_of_the_rest_Å": 1.63}, {"leaves_as": "InBr₃(g)", "its_unpaired_electrons_in_r²SCAN+rVV10": 0, "energy_eV": {"r²SCAN+rVV10": 4.0, "RPBE": 2.2, "rev-vdW-DF2": 3.48, "HSE06": 3.08}, "methods_on_the_sign": "they agree", "bonds_cut": {"In–P": 3, "In–Br": 3}, "net_bonds_gained_by_the_rest": {"In–P": 1, "In–Br": -1}, "its_ligands": "It had 1 of its 3 ligands, and took 2 from other atoms.", "atoms_tried": 7, "largest_move_of_the_rest_Å": 1.33, "with_the_rest_in_its_lowest_known_form": {"about": "Another calculation reached a lower structure of the remaining atoms, by taking InBr off the surface with added Br (4 in the cell). Getting there from this one may take several hops, which weren't calculated.", "energy_eV": {"r²SCAN+rVV10": 3.62, "RPBE": 1.92, "rev-vdW-DF2": 3.36, "HSE06": 2.81}}}, {"leaves_as": "PBr₃(g)", "its_unpaired_electrons_in_r²SCAN+rVV10": 0, "energy_eV": {"r²SCAN+rVV10": 5.17, "RPBE": 2.92, "rev-vdW-DF2": 4.08, "HSE06": 4.28}, "methods_on_the_sign": "they agree", "bonds_cut": {"In–P": 3, "In–Br": 5}, "net_bonds_gained_by_the_rest": {"In–In": 2}, "its_ligands": "It had none of its 3 ligands, and took 3 from other atoms.", "atoms_tried": 2, "largest_move_of_the_rest_Å": 1.26}], "from_the_starting_surface": [{"leaves_as": "In(g)", "its_unpaired_electrons_in_r²SCAN+rVV10": 1, "energy_eV": {"r²SCAN+rVV10": 5.54, "RPBE": 4.17, "rev-vdW-DF2": 4.62, "HSE06": 5.3}, "methods_on_the_sign": "they agree", "bonds_cut": {"In–P": 3}, "net_bonds_gained_by_the_rest": {"P–P": 2, "In–P": -2}, "atoms_tried": 2, "largest_move_of_the_rest_Å": 1.55, "with_the_rest_in_its_lowest_known_form": {"about": "Another calculation reached a lower structure of the remaining atoms, by taking InO off the surface with added O (1 in the cell). Getting there from this one may take several hops, which weren't calculated.", "energy_eV": {"r²SCAN+rVV10": 5.02, "RPBE": 3.9, "rev-vdW-DF2": 4.41, "HSE06": 4.75}}}]}, "the_modified_layer": {"about": "All in r²SCAN+rVV10, as means over each group. For the surface's own atoms, two numbers are the values before and after the modification. Bonds are judged by distance. A back bond joins two of the starting surface's atoms, other than H and terminal groups, and counts as broken once it's 25% longer or another atom has gone into it. ICOHP (more negative for a stronger covalent bond, and not a bond energy) and the bond order ICOBI come from our DFT code's own, still provisional projection, and compare only between bonds of the same elements. Bader's charges are left out where their basins are in doubt. Löwdin's depend on the projection, and show only trends.", "added_atoms": [{"atoms": "4 Br, bonded to 2 In", "height_over_those_Å": 1.21, "Bader_charge_e": -0.55, "Löwdin_charge_e": -0.15, "Br–In": {"length_Å": 2.728, "range_Å": [2.61, 2.86], "ICOHP_eV": -3.36, "ICOBI": 0.56}}, {"atoms": "2 Br, bonded to 1 In", "height_over_those_Å": 1.89, "Bader_charge_e": -0.55, "Löwdin_charge_e": -0.27, "Br–In": {"length_Å": 2.499, "ICOHP_eV": -5.3, "ICOBI": 0.88}}], "lowest_and_highest_added_atom_over_the_starting_top_Å": [-0.41, 1.84], "mean_distance_to_the_nearest_like_added_atom_Å": {"Br": 3.92}, "the_surface's_atoms": [{"atoms": "6 In, bonded to 1 Br of the added atoms", "rise_Å": 0.3, "Bader_charge_e": [0.89, 1.01], "change_of_Löwdin_charge_e": 0.01, "back_bonds_an_atom": {"before": 3.3, "kept": 2.5, "broken": 0.8, "new": {"P": 0.3, "In": 0.2}}, "kept_back_bonds": {"to": "P", "length_Å": [2.533, 2.562], "ICOHP_eV": [-4.67, -4.38], "ICOBI": [0.847, 0.772]}}, {"atoms": "2 In, bonded to 2 Br of the added atoms", "rise_Å": 0.69, "Bader_charge_e": [0.87, 0.87], "change_of_Löwdin_charge_e": -0.06, "back_bonds_an_atom": {"before": 3.0, "kept": 1.0, "broken": 2.0, "new": {"In": 1.0}}, "kept_back_bonds": {"to": "P", "length_Å": [2.514, 2.557], "ICOHP_eV": [-4.81, -4.38], "ICOBI": [0.883, 0.803]}}], "broken_back_bonds_in_the_cell": 10}, "levels_eV": {"about": "The edges are the highest filled and lowest empty levels on the mesh, from the vacuum over the top face. The whole slab's are often states of its untreated back, so the upper half's take only levels with a third or more of their weight above about the starting slab's middle, and can jump by 1 eV or more as a level crosses that share. They are a thin slab's, which may be surface states, and aren't the bulk's ionisation energy or electron affinity.", "edges": {"r²SCAN+rVV10": {"before": {"whole_slab": [-5.41, -4.01], "upper_half": [-5.41, -4.01]}, "after": {"whole_slab": [-6.19, -4.73], "upper_half": [-6.19, -4.73]}}, "HSE06": {"before": {"whole_slab": [-5.6, -3.83], "upper_half": [-5.6, -3.83]}, "after": {"whole_slab": [-6.39, -4.6], "upper_half": [-6.39, -4.6]}}}, "rise_of_the_vacuum_level_over_the_held_atoms'_potential": {"r²SCAN+rVV10": 0.79, "RPBE": 0.79, "rev-vdW-DF2": 0.78, "HSE06": 0.85}}, "other_structures": {"others_that_r²SCAN+rVV10_relaxed_to_within_0.01_to_0.2_eV_a_cell": 2, "some_with_other_sites_or_bonds (which needn't be the next lowest)": [{"r²SCAN+rVV10_energy_above_this_one_eV_a_cell": 0.17, "added_atoms": "4 Br bonded to 1 In; 2 Br bonded to 2 In. Broken bonds of the surface's own: 9. New ones: 9."}, {"r²SCAN+rVV10_energy_above_this_one_eV_a_cell": 0.19, "added_atoms": "6 Br bonded to 1 In. Broken bonds of the surface's own: 3. New ones: 3."}, {"r²SCAN+rVV10_energy_above_this_one_eV_a_cell": 2.37, "added_atoms": "3 Br bonded to 1 In; 3 Br bonded to 1 P. Broken bonds of the surface's own: 0."}]}, "structure": {"about": "Relaxed in r²SCAN+rVV10, in Cartesian Å, and without its 36 deepest atoms.", "cell": [[12.486, 0.0, 0.0], [0.0, 11.772, 0.0], [0.0, 0.0, 28.0]], "added": ["Br 12.29 10.47 12.62", "Br 4.04 10.25 12.49", "Br 5.06 6.04 12.42", "Br 8.04 9.76 12.22", "Br 2.03 7.45 10.54", "Br 10.72 7.40 10.36"], "others": ["P 1.64 3.43 11.71", "P 10.70 3.44 11.70", "In 7.05 7.40 10.95", "P 6.26 1.77 10.91", "In 8.93 5.25 10.87", "P 12.42 4.49 10.77", "In 3.33 5.12 10.69", "In 4.29 0.22 10.69", "In 12.46 0.18 10.62", "In 8.13 0.13 10.56", "P 10.33 1.61 10.48", "P 2.07 1.63 10.48", "In 6.23 8.79 8.63", "In 6.28 2.85 8.62", "P 4.21 10.40 8.59", "P 0.02 10.39 8.55", "P 12.46 4.17 8.54", "P 8.29 10.38 8.50", "P 8.33 4.39 8.47", "P 4.17 4.35 8.44", "In 2.13 8.99 8.36", "In 10.40 9.00 8.32", "In 10.30 2.81 8.24", "In 2.12 2.80 8.23"]}, "beyond_DFT": {"method": "The RPA is exact exchange and the random-phase approximation's correlation on PBEsol's orbitals, in our DFT code, as single points without spin on the r²SCAN+rVV10 structures, and rSE adds renormalised single excitations. The slabs have one shifted k-point, or 2×2 where that needed a large correction, and 10 Å or more of vacuum, and the response a cutoff of 200 eV, with our DFT code's own corrections for the mesh and that cutoff. A 2×2 mesh moved three such energies by at most 2%, and six with large corrections by 1 to 22% (about 0.02 eV at most). 400 eV moved three on Si(100) by about 1%. These values haven't been checked against measurements.", "k_mesh": "1×1", "reaction": "1/2 Br₂(g) → Br(surface)", "mean_from_the_starting_surface_eV": {"RPA": -1.65, "RPA+rSE": -1.76}}, "run_times": ["r²SCAN+rVV10 relaxation of the starting surface in our DFT code, with other functionals' single points (60 atoms): 1,436 s on 16 vCPUs (AMD EPYC 9755).", "r²SCAN+rVV10 relaxations of a gas in our DFT code, with other functionals' single points, 8 runs (1 to 4 atoms): 29 to 830 s each on 8 vCPUs (AMD EPYC, Intel Xeon).", "relaxations with the treatment undone, on the learned potential PET-MAD-S (1.6): 24 s on 16 vCPUs (AMD EPYC 9755).", "r²SCAN+rVV10 relaxations of the surfaces that products leave behind, in our DFT code, with other functionals' single points (59 atoms): 3,367 s on 16 vCPUs (AMD EPYC).", "HSE06 single points in our DFT code, from r²SCAN+rVV10's states (59 atoms): 3,872 s on 32 vCPUs (AMD EPYC 9755).", "basin hopping on the learned potentials PET-MAD-XS and PET-MAD-S (1.6), 6 runs (66 atoms): 471 to 1,039 s each on 16 vCPUs (AMD EPYC, Intel Xeon).", "random changes to structures, with no calculation: 4 s on 4 vCPUs (Intel Xeon).", "relaxations with a learned potential, and not DFT, 7 runs (66 atoms): 1 to 28 s each on one shared H100.", "r²SCAN+rVV10 relaxations of a coverage's candidates in our DFT code, with other functionals' single points, 2 runs (66 atoms): 1,645 to 5,550 s each on 16 vCPUs (AMD EPYC 9755, Intel Xeon).", "r²SCAN+rVV10 relaxations of the surfaces that products leave behind, in our DFT code, with other functionals' single points (64 atoms): 4,593 s on 32 vCPUs (AMD EPYC 9755).", "HSE06 single points in our DFT code, from r²SCAN+rVV10's states (66 atoms): 119 s on one H100.", "the RPA on PBEsol's orbitals, in our DFT code, 3 runs (2 to 66 atoms): 18 to 60 s each on one H100."]}